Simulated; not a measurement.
{"formula": "Sr3Cu2Cd2As4", "space_group": "P-3m1", "property": "Bader charges", "method": {"name": "r²SCAN, with Bader's analysis of the density", "program": "our DFT code", "known_error": "In our tests on over 100 crystals, our DFT code's and VASP's mean charges of an element differed by 0.01 e in the median, and by about 0.3 e at most, in perchlorates, where our DFT code's match a calculation with all the electrons."}, "notes": ["Sites are numbered by element in the order of the structure's list, and are given only where an element's atoms differ by 0.05 e or more.", "A Bader charge is not an oxidation state: in a salt it's usually smaller, and in an alloy it also counts how the atoms share the space.", "Our own script averages the atoms' charges, and gives any maximum of the density on a bond between two like atoms of a non-metal or metalloid to those atoms."], "values": {"mean_charges_e": {"Sr": 1.43, "Cu": -0.11, "Cd": 0.49, "As": -1.27}, "charges_of_unlike_sites_e": {"As1": -1.2, "As2": -1.33}, "mean_basin_volumes_Å3": {"Sr": 19.1, "Cu": 18.6, "Cd": 21.3, "As": 31.3}}, "structure": {"cell": {"a": 4.347, "c": 16.021}, "sites": [["Sr", "1a", 0, 0, 0], ["Sr", "2c", 0, 0, 0.2631], ["Cu", "2d", "1/3", "2/3", 0.1326], ["Cd", "2d", "1/3", "2/3", 0.5609], ["As", "2d", "1/3", "2/3", 0.3819], ["As", "2d", "1/3", "2/3", 0.8684]], "relaxed_in": "r²SCAN", "starting_structure": "a calculated one, made by putting other elements into a structure from the Materials Project or the Crystallography Open Database and relaxing it with the learned potential PET-OMat"}, "ground_state": {"method": "r²SCAN", "program": "our DFT code", "energy_above_hull_meV_per_atom": 13, "magnetic_order": "none"}, "notes_on_the_results": {"notes": ["The remaining notes are on the crystal's structure and ground state.", "At its size, the gap in r²SCAN is typically 20 to 40% too narrow, by our tests, and can be under half the real one."]}, "run_times": {"this_property": ["Our DFT code, r²SCAN single point with Bader charges (11 atoms, 225 k-points): 36 s on 4 vCPUs (Intel Xeon)."]}}